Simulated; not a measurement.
{"formula": "ZnIn2VO6", "space_group": "P1", "property": "effective masses", "method": {"name": "r²SCAN+U without spin–orbit coupling or phonons, as the bare bands' conductivity masses, averaged over each edge's carriers at 300 K", "program": "The DFT code and BoltzTraP2 26.3.1"}, "notes": ["A carrier's mass is the harmonic mean over directions.", "The distance to the next band is the least at one k-point, among the states within 0.1 eV of the edge.", "A density-of-states mass is that of one band with both spins which would hold as many carriers.", "Spin–orbit coupling on its heavy atoms can change the masses markedly.", "The moments are held in their order, which a real crystal may have lost at 300 K. Another order, even of nearly the same energy, can halve or double a heavy mass.", "These masses can depend strongly on the U, and with the same U two codes differed by a quarter in one of our tests. Real carriers in such a crystal may hop as small polarons, which are left out.", "Coordinates of k are in the reciprocal axes of the conventional cell.", "The remaining notes are on the crystal's structure and ground state.", "r²SCAN+U can choose the wrong magnetic order, or give one to a crystal that really has none.", "A U can give moments to a compound with one d electron that really has none, as it does the metal SrVO₃, and VO₂, whose ions really pair."], "caution": "Some of these results are doubtful; see the notes after them.", "structure": {"cell": {"a": 5.214, "b": 5.319, "c": 5.572, "alpha": 117.06, "beta": 91.66, "gamma": 118.38}, "sites": [["Zn", "1a", 0, 0, 0], ["In", "1a", 0.2211, 0.4751, 0.6859], ["In", "1a", 0.7086, 0.4615, 0.1906], ["V", "1a", 0.51, 0.0433, 0.5572], ["O", "1a", 0.1424, 0.6129, 0.3916], ["O", "1a", 0.3074, 0.2309, 0.8511], ["O", "1a", 0.3768, 0.2051, 0.3535], ["O", "1a", 0.6232, 0.9632, 0.8582], ["O", "1a", 0.7528, 0.9523, 0.3745], ["O", "1a", 0.8749, 0.5299, 0.8453]], "relaxed_in": "r²SCAN+U (U = 1 eV on V)", "starting_structure": "a calculated one from the Alexandria database"}, "values": {"electron_mass_mₑ": 2.9, "electron_masses_by_direction_mₑ": {"at 12° from [1−10]": 2.0, "at 16° from [110]": 2.5, "at 17° from the normal to the ab plane": 7.6}, "electron_density_of_states_mass_mₑ": 1.8, "effective_density_of_conduction_states_at_300_K_per_cm3": 5.9e+19, "conduction_bottom_at": "zone-boundary point k = (0.5, −0.5, 0)", "distance_to_the_next_conduction_band_of_its_spin_eV": 0.32, "distance_to_the_conduction_bottom_of_the_other_spin_eV": 0.51, "hole_mass_mₑ": 5.7, "hole_masses_by_direction_mₑ": {"at 26° from [110]": 3.1, "at 19° from [101]": 8.8, "at 18° from [1−1−1]": 11}, "hole_density_of_states_mass_mₑ": 5.7, "effective_density_of_valence_states_at_300_K_per_cm3": 3.4e+20, "valence_top_at": "near k = (−0.3, 0.48, 0.29)", "distance_to_the_next_valence_band_of_its_spin_eV": 1.13, "distance_to_the_valence_top_of_the_other_spin_eV": 1.12}, "ground_state": {"method": "r²SCAN+U", "program": "dft", "energy_above_hull_meV_per_atom": 57, "magnetic_order": "ferromagnetic"}, "notes_on_the_results": {"notes": ["The gap of these bands, 1.25 eV, is well under HSE06's, 2.82, but HSE06 can overstate the gaps of such compounds, so either may be the nearer."], "on_the_method": {"known_error": "We have no test on magnets or on bands as narrow as its holes', whose masses depend strongly on the functional and the U, and whose real carriers often hop as small polarons."}}, "run_times": {"this_property": ["r²SCAN+U single point with band energies, 5 runs (10 atoms, 384 k-points, spin-polarised): from 21 s (bands at 1 k-point) to 44 s (bands at 320 k-points) on 16 vCPUs (AMD EPYC), summing to 2.8 min.", "BoltzTraP2, band interpolation and Boltzmann transport (10 atoms, 3 bands, 515 irreducible k-points): 8 s on 4 vCPUs (Intel Xeon).", "Together these used 46 vCPU-minutes."]}}